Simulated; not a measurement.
{"material": "amorphous Cu₅₀Ti₃₇Hf₁₃", "family": "amorphous metals", "design": {"base": "Cu", "second": "Hf", "second_percent": 13, "third": "Ti", "third_percent": 37, "fourth": null, "fourth_percent": 0}, "nominal_atomic_percent": {"Cu": 50.0, "Hf": 13.0, "Ti": 37.0}, "method": "One cell of this glass, which learned potentials quenched from the melt and DFT then relaxed. One cell's values scatter about the glass's. So fast a quench leaves more disorder than a real glass has, and the composition may really crystallise or unmix. VASP then calculated the cells in r²SCAN at one k-point, without spin. A cell counts as relaxed if no force is over 0.15 eV/Å. For the moduli, our DFT code relaxed the atoms of this cell further, to a tolerance of 0.01 eV/Å, in r²SCAN at one k-point, at VASP's volume and with spin treated as in VASP. No atom moved by more than 0.04 Å. Our DFT code then relaxed the atoms again under each of six strains, at ±1%. A cell gives no moduli if an atom then moves by over 0.15 Å. One k-point is coarse for a metal, so a finer mesh could move the moduli either way. The moduli are Voigt's averages, an upper bound. Neighbours are counted within the mean of their solid-angle shells, and their means are over the atoms. The mean bond length averages each kind of bond's median. The formation energy is from the elements' crystals and molecules, whose runs had their own cutoff and k-meshes, with no correction.", "check_against_measurements": {"summary": "Against measurements on amorphous metals, this method's mean error, and its root-mean-square error in a change, were: density 3% high and 9% (31 cases); Young's modulus 9% low and 17% (58 cases, and 2 with no value). Over amorphous materials of all sorts, they were 1% high and 2% for 50 bond lengths, and 1% high and 13% for 53 coordination numbers. No formation energy or thermal conductivity was compared. Magnetisations were compared almost only for alloys rich in Fe, Co and Ni. The spins start parallel, so a dilute alloy can keep a moment here and really be no ferromagnet, as Co₄₅Y₅₅ did, with 0.12 T. Moduli for which DFT relaxed the atoms under strain, as here, weren't compared with measurements. In those that were, a learned potential proposed how the atoms shift, which relaxes them less fully, and so gives stiffer values. So this record's method is probably further below measured moduli, on average, than that comparison shows.", "properties": {"density": {"bar": "missed, with an error in a change of 9%, against a bar of 5.5% and 80% for predicting no change", "least_change_taken_as_resolved": "10%"}, "Young's modulus": {"bar": "unchecked", "least_change_taken_as_resolved": "22%"}}}, "atoms_in_the_cell": {"Cu": 50, "Hf": 13, "Ti": 37}, "density_g_per_cm3": 8.021, "youngs_modulus_gpa": 78.309, "mean_coordination": 12.32, "mean_bond_length_angstrom": 2.77, "formation_energy_ev_per_atom": 0.001, "bulk_modulus_gpa": 129.976, "shear_modulus_gpa": 27.976, "failures": [], "structure_from_the_learned_potential": {"cubic_cell_side_angstrom": 11.46, "positions_angstrom": {"Cu": [[10.395, 2.913, 0.593], [8.369, 10.426, 6.591], [10.262, 5.308, 11.389], [0.458, 3.589, 10.121], [3.677, 5.673, 10.567], [8.992, 9.514, 1.29], [7.754, 6.395, 3.925], [7.812, 3.825, 4.404], [10.728, 10.067, 7.196], [4.082, 1.677, 4.951], [2.165, 11.145, 1.934], [2.043, 8.43, 9.269], [0.57, 6.858, 5.133], [5.43, 3.14, 3.497], [5.385, 7.189, 6.289], [1.285, 6.75, 7.577], [11.219, 9.148, 4.784], [9.348, 8.195, 3.549], [8.666, 3.351, 7.104], [8.211, 1.392, 5.629], [2.411, 6.039, 3.282], [0.968, 0.41, 7.101], [1.365, 4.595, 6.273], [10.527, 10.481, 11.121], [4.54, 9.163, 7.476], [4.772, 5.017, 7.073], [5.986, 10.171, 3.497], [4.55, 3.71, 9.069], [4.716, 1.305, 8.157], [3.634, 6.917, 8.236], [7.068, 8.481, 2.238], [3.343, 2.972, 6.987], [8.465, 0.671, 10.282], [7.778, 5.461, 11.209], [9.877, 5.74, 4.824], [11.083, 8.126, 8.754], [5.652, 4.327, 11.334], [10.831, 1.312, 10.055], [3.445, 4.155, 4.753], [3.182, 10.652, 8.803], [6.72, 5.103, 2.278], [6.711, 1.143, 3.562], [5.062, 2.229, 1.228], [5.745, 5.171, 4.801], [0.093, 2.757, 7.698], [9.035, 1.874, 3.374], [3.314, 0.041, 6.54], [8.662, 6.815, 1.546], [6.887, 4.106, 8.52], [7.305, 1.359, 7.97]], "Hf": [[6.706, 11.119, 0.903], [5.963, 11.328, 6.014], [10.661, 5.292, 7.621], [0.02, 7.007, 2.196], [7.613, 2.852, 1.354], [1.414, 9.204, 0.321], [10.694, 0.258, 5.114], [1.733, 9.222, 6.642], [3.789, 0.214, 11.2], [6.07, 10.681, 9.267], [4.941, 7.212, 3.379], [9.134, 3.426, 9.769], [6.206, 2.001, 10.265]], "Ti": [[0.716, 4.46, 3.807], [9.019, 9.73, 9.15], [5.87, 6.235, 9.273], [4.108, 4.724, 1.969], [2.255, 4.637, 8.65], [3.171, 3.171, 11.196], [8.671, 6.713, 9.075], [3.053, 6.631, 5.656], [9.771, 0.962, 7.789], [10.267, 3.204, 5.221], [4.345, 8.522, 10.297], [5.68, 6.851, 0.686], [2.131, 8.629, 3.435], [4.092, 9.353, 4.977], [7.64, 5.818, 6.559], [2.986, 7.07, 1.022], [7.093, 8.53, 5.066], [1.1, 1.273, 0.375], [1.931, 11.256, 4.332], [1.093, 4.327, 1.125], [0.649, 10.641, 9.273], [0.103, 1.951, 2.964], [7.018, 8.391, 7.836], [11.16, 10.209, 2.533], [1.519, 2.257, 5.358], [4.355, 9.335, 1.512], [7.237, 8.394, 10.726], [9.594, 0.635, 1.182], [9.566, 7.927, 6.506], [6.006, 2.926, 6.27], [2.167, 1.71, 9.066], [4.394, 0.435, 2.796], [2.653, 2.546, 2.633], [10.128, 7.885, 11.193], [8.444, 10.711, 3.652], [9.762, 4.532, 2.474], [0.925, 6.407, 10.376]]}}, "structure_relaxed_by_dft": {"cubic_cell_side_angstrom": 11.459, "positions_angstrom": {"Cu": [[10.387, 2.894, 0.603], [8.372, 10.481, 6.701], [10.311, 5.281, 11.306], [0.423, 3.522, 10.109], [3.67, 5.654, 10.603], [8.974, 9.502, 1.224], [7.749, 6.418, 3.936], [7.798, 3.773, 4.335], [10.732, 10.109, 7.307], [4.095, 1.688, 4.913], [2.119, 11.127, 1.88], [2.118, 8.507, 9.183], [0.582, 6.821, 5.136], [5.376, 3.187, 3.473], [5.474, 7.158, 6.269], [1.245, 6.821, 7.566], [11.232, 9.081, 4.755], [9.312, 8.257, 3.554], [8.664, 3.364, 7.122], [8.226, 1.398, 5.616], [2.4, 6.036, 3.304], [0.972, 0.427, 7.095], [1.335, 4.637, 6.205], [10.639, 10.394, 11.141], [4.503, 8.951, 7.588], [4.785, 5.013, 7.032], [5.957, 10.165, 3.517], [4.523, 3.763, 9.028], [4.693, 1.32, 8.117], [3.574, 6.773, 8.3], [7.075, 8.531, 2.253], [3.323, 2.983, 6.954], [8.356, 0.735, 10.282], [7.819, 5.354, 11.304], [9.876, 5.78, 4.82], [11.12, 8.235, 8.884], [5.651, 4.34, 11.309], [10.748, 1.242, 10.053], [3.447, 4.182, 4.731], [3.271, 10.689, 8.686], [6.735, 5.08, 2.308], [6.629, 1.202, 3.671], [5.02, 2.219, 1.214], [5.814, 5.142, 4.828], [0.166, 2.805, 7.644], [8.998, 1.847, 3.329], [3.29, 0.108, 6.48], [8.629, 6.845, 1.559], [6.895, 4.118, 8.584], [7.316, 1.358, 7.98]], "Hf": [[6.656, 11.139, 0.892], [5.984, 11.349, 6.013], [10.686, 5.289, 7.75], [11.43, 7.008, 2.293], [7.558, 2.801, 1.36], [1.468, 9.135, 0.324], [10.665, 0.193, 5.128], [1.695, 9.285, 6.614], [3.752, 0.199, 11.16], [6.026, 10.669, 9.212], [4.968, 7.185, 3.432], [9.12, 3.381, 9.773], [6.075, 2.011, 10.237]], "Ti": [[0.698, 4.424, 3.721], [8.983, 9.831, 9.256], [5.863, 6.276, 9.271], [4.049, 4.721, 1.951], [2.2, 4.594, 8.624], [3.141, 3.165, 11.165], [8.651, 6.705, 9.172], [3.086, 6.672, 5.686], [9.841, 1.043, 7.74], [10.241, 3.232, 5.181], [4.315, 8.463, 10.363], [5.742, 6.887, 0.731], [2.179, 8.617, 3.441], [4.129, 9.372, 5.069], [7.766, 5.838, 6.604], [3.046, 7.084, 1.086], [7.192, 8.595, 5.134], [1.069, 1.258, 0.312], [1.884, 11.25, 4.248], [1.114, 4.377, 1.079], [0.792, 10.716, 9.346], [0.081, 1.86, 2.963], [7.106, 8.372, 7.839], [11.155, 10.146, 2.51], [1.501, 2.257, 5.312], [4.375, 9.348, 1.5], [7.19, 8.431, 10.722], [9.597, 0.597, 1.096], [9.657, 7.935, 6.633], [6.028, 2.9, 6.267], [2.188, 1.714, 9.076], [4.359, 0.419, 2.771], [2.623, 2.508, 2.567], [10.158, 7.8, 11.222], [8.396, 10.779, 3.572], [9.736, 4.534, 2.402], [1.036, 6.405, 10.275]]}}, "run_times": ["tight r²SCAN relaxation in our DFT code, 6 runs (100 atoms): 44 to 183 s each on 16 vCPUs (AMD EPYC, Intel Xeon).", "r²SCAN relaxations in our DFT code at a strain of each sign, 25 runs (100 atoms): 66 to 208 s each on 16 vCPUs (AMD EPYC, Intel Xeon)."]}